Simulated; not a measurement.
{"formula": "SrHo2CuO5", "space_group": "Pnma", "property": "band gap and magnetic moments under pressure", "method": {"name": "r²SCAN, from cells of slightly less and more volume with the shape and atoms relaxed, at 0 K", "program": "our DFT code", "known_error": "In our tests of r²SCAN on nine mostly stiff crystals without moments, the gap's dE/d ln V was on average 1.0 eV from the measured one and its dE/dP 7 meV per GPa, though a soft crystal's error per GPa can be many times that, and those tests say nothing of a magnet's slopes; none of those tests used our PAW files with 4f in the core."}, "notes": ["The remaining notes are on the crystal's structure and ground state.", "Ho is calculated as trivalent, with its 4f electrons held in the core, so their moment and levels are left out. Its PAW file is pslibrary's, regenerated with an added f projector that was set by agreement with VASP.", "r²SCAN can choose the wrong magnetic order, or give one to a crystal that really has none."], "caution": "Some of these results are doubtful; see the notes after them.", "structure": {"cell": {"a": 11.938, "b": 5.574, "c": 7.05}, "sites": [["Sr", "4c", 0.0888, 0.25, 0.0789], ["Ho", "4c", 0.2126, 0.25, 0.615], ["Ho", "4c", 0.4264, 0.25, 0.8955], ["Cu", "4c", 0.3377, 0.25, 0.2816], ["O", "4c", 0.4045, 0.25, 0.5746], ["O", "8d", 0.0665, 0.5075, 0.6665], ["O", "8d", 0.2245, 0.0056, 0.351]], "relaxed_in": "r²SCAN", "starting_structure": "a measured one from the Crystallography Open Database"}, "values": {"gap_slope_with_pressure_meV_per_GPa": null, "gap_slope_with_log_volume_eV": null, "least_direct_gap_slope_with_log_volume_eV": null, "log_moment_slope_with_log_volume": null, "hydrostatic_bulk_modulus_GPa": null}, "ground_state": {"method": "r²SCAN", "program": "our DFT code", "energy_above_hull_meV_per_atom": 28, "band_gap_eV": 1.64, "magnetic_order_without_4f_moments": "antiferromagnetic"}, "notes_on_the_results": {"notes": ["Under pressure the cell has a strain that costs next to nothing, so no slope is given.", "Its elastic constants didn't settle whether the structure is mechanically stable, and these results are for it with its symmetry kept.", "The remaining notes are on the crystal's structure and ground state.", "Without a U, the gap in r²SCAN of a compound with moments on an open d shell can be several times too narrow."]}, "run_times": {"this_property": ["Our DFT code, r²SCAN relaxation in a fixed cell, 5 runs (72 atoms, 48 k-points, spin-polarised): from 5.7 min (7 steps) to 16 min (6 steps) on 16 vCPUs, summing to 63 min."]}}